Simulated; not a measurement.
{"formula": "Ag2AuSn2", "space_group": "P-1", "property": "relaxed structure and formation energy", "method": {"name": "r²SCAN", "program": "dft", "known_error": "On alloys and other crystals with few anions or none in our tests, it missed measured formation enthalpies by 0.05 eV per atom and volumes by 1.5% on average. Its competing phases and elements may have used any of our builds. Put on one zero, their energies agreed within 0.13 meV per atom in nine of ten, but about one magnetic run in fifty ended in another state."}, "notes": ["The values with spin–orbit coupling rest on a further run, with no atom moved. All the others leave it out.", "The hull is built from a list of measured and predicted phases of these elements, in the same method. Most of those were relaxed by a learned potential and then loosely by DFT, which in a few left the potential's cell as it was.", "In our tests the cohesive energies of 22 transition metals missed by 0.4 eV per atom on average, and a compound carries its elements' errors in proportion.", "The states at the Fermi level are averaged over about 0.1 eV.", "The crystal's structure is within 0.1 Å of space group C2/m.", "The formation energy is relative to fcc Ag, fcc Au and grey Sn.", "Our list of phases has no other structure of this formula, so none was compared.", "r²SCAN puts grey tin, the reference for Sn, about 0.1 eV per atom too far below white tin, the metal (against the real difference in Mehl et al., arXiv:2010.07168). So a metal's formation energy can be about 0.1 eV too high for each Sn atom, as our fit to measured intermetallics also finds, with a wide scatter. That changes its energy above the hull only where elemental Sn is a competing phase."], "structure": {"cell": {"a": 4.212, "b": 5.171, "c": 5.62, "alpha": 82.17, "beta": 89.79, "gamma": 65.89}, "sites": [["Ag", "2i", 0.2996, 0.3999, 0.1782], ["Au", "1a", 0, 0, 0], ["Sn", "2i", 0.392, 0.2187, 0.6844]], "relaxed_in": "r²SCAN", "before_relaxation": {"source": "a calculated one from the Alexandria database", "space_group": "P-1", "cell": {"a": 4.23, "b": 5.185, "c": 5.725, "alpha": 81.42, "beta": 89.31, "gamma": 66.23}, "sites": [["Ag", "2i", 0.2999, 0.3921, 0.1748], ["Au", "1a", 0, 0, 0], ["Sn", "2i", 0.391, 0.2291, 0.6799]]}}, "values": {"formation_energy_eV_per_atom": 0.021, "energy_above_hull_meV_per_atom": 79, "cohesive_energy_eV_per_atom": 3.12, "band_gap_eV": 0.0, "states_at_fermi_level_per_eV_per_atom": 0.31, "unenhanced_sommerfeld_coefficient_mJ_per_K2_per_mol_of_atoms": 0.74, "density_g_per_cm3": 9.77, "volume_Å3_per_atom": 22.1, "magnetic_order": "none", "formation_energy_with_spin_orbit_eV_per_atom": 0.022, "band_gap_with_spin_orbit_eV": 0.0, "states_at_fermi_level_with_spin_orbit_per_eV_per_atom": 0.32, "dimensions_of_bonding": 3, "is_polar": false, "nearest_neighbours_Å": {"Ag–Sn": 2.85, "Au–Sn": 2.85}, "neighbours": {"Ag": "5 Sn at 2.85 to 3.02 Å, 3 Au (1 at 2.86 and 2 at 3.09 Å) and 2 Ag at 2.96 Å", "Au": "4 Sn at 2.85 Å and 6 Ag (2 at 2.86 and 4 at 3.09 Å)", "Sn": "2 Au at 2.85 Å, 5 Ag at 2.85 to 3.02 Å and 1 Sn at 3.13 Å"}, "lowest_mixture_of_other_formulas": [{"formula": "Au2Sn3", "space_group": "Pnma", "share_of_atoms": 0.5, "formation_energy_eV_per_atom": -0.115, "structure_is_from": "our own calculations"}, {"formula": "Ag", "share_of_atoms": 0.4}, {"formula": "Sn", "share_of_atoms": 0.1}], "energy_above_that_mixture_meV_per_atom": 79}, "notes_on_the_results": {"notes": ["DFT reaches this structure both by itself and after a learned potential has taken the relaxation's first steps. No distortion of lower symmetry was looked for, except any that an order of spins or orbitals brings, so the crystal may be unstable against one.", "No lower state came from starting with parallel spins."]}, "run_times": {"relaxation_and_ground_state": ["The learned potential PET-MAD, first guess at the structure, which DFT may not use (5 atoms): 9 s on 4 vCPUs (AMD EPYC).", "r²SCAN single point, 3 runs (5 atoms): from 15 s (80 k-points, spin-polarised) to 17 s (96 k-points, spin-polarised) on 4 vCPUs (AMD EPYC), summing to 47 s.", "r²SCAN single point, 2 runs (5 atoms, 336 k-points, spin-polarised, light settings): 10 to 12 s each on 16 vCPUs (AMD EPYC).", "r²SCAN relaxation, 3 runs (5 atoms): from 9 s (140 k-points, 4 steps) to 49 s (960 k-points, 8 steps) on 16 vCPUs (AMD EPYC), summing to 80 s.", "r²SCAN single point with band energies (5 atoms, 448 k-points, bands at 1,063 k-points): 14 s on 16 vCPUs (AMD EPYC).", "r²SCAN single point with density of states (5 atoms, 180 k-points, 1,440-point k-mesh for the density of states): 10 s on 16 vCPUs (AMD EPYC).", "r²SCAN+SOC single point with density of states (5 atoms, 180 k-points, 1,440-point k-mesh for the density of states): 39 s on 16 vCPUs (AMD EPYC).", "Together these used 48 vCPU-minutes."]}}